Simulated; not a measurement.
{"formula": "AgBi2RuO8", "space_group": "Cmmm", "property": "electric field gradients and quadrupole couplings", "method": {"name": "r²SCAN", "program": "dft", "known_error": "In our tests on 74 crystals, none a known magnet or with a U, 83 quadrupole couplings lay typically 10% from the measured ones, but small ones can be far off, and in four salts with nearly degenerate d orbitals Fe's Mössbauer splittings were mostly 1.6 to 3 times too large."}, "notes": ["The gradients are for atoms at rest. Vzz is the tensor's principal value of largest size. A coupling is the size of eQVzz/h, for the isotope's tabulated quadrupole moment Q (Stone, IAEA, INDC(NDS)-0833, 2021, and for Bi arXiv:2503.19488). A site's number counts its element's sites in the structure's order. The gradients are calculated with harder PAW data than usual, which can change the gradients at elements other than Bi by about a tenth.", "Spin–orbit coupling is left out, which can move the gradients at and beside Bi. In our tests it moved some heavy elements' by next to nothing, and Bi's in Bi₂Se₃ by over half.", "The gradients are those of the magnetic state, whose order, uneven filling of the orbitals or slight distortion can give a site a gradient or an asymmetry that the structure's symmetry forbids. Where it makes a site's atoms differ, the largest is given. An NQR line leaves out the hyperfine field of that order, which would split it.", "The remaining notes are on the crystal's structure and ground state.", "Without a U, r²SCAN can turn an insulating oxide or halide with moments into a metal.", "The magnetic orders were compared without spin–orbit coupling, which is strong on Ru, and can change which is lowest.", "r²SCAN can give a metal moments that are too large, or that the real one lacks, and can choose the wrong order."], "caution": "Some of these results are doubtful; see the notes after them.", "structure": {"cell": {"a": 6.719, "b": 6.762, "c": 6.888}, "sites": [["Ag", "2a", 0, 0, 0], ["Bi", "4l", 0, 0.5, 0.2529], ["Ru", "2d", 0, 0, 0.5], ["O", "4g", 0.3041, 0, 0], ["O", "4h", 0.2912, 0, 0.5], ["O", "8n", 0, 0.1844, 0.2838]], "relaxed_in": "r²SCAN", "starting_structure": "a calculated one from the Alexandria database"}, "values": {"sites": {"Ag": {"Vzz_1e21_V_per_m2": 7.61, "asymmetry": 0.62}, "Bi": {"Vzz_1e21_V_per_m2": 21.5, "asymmetry": 0.35, "Vzz_axis": "along a", "isotope": "209Bi", "quadrupole_coupling_size_MHz": 219, "highest_NQR_line_MHz": 36.2}, "Ru": {"Vzz_1e21_V_per_m2": -5.11, "asymmetry": 0.67, "isotope": "101Ru", "quadrupole_coupling_size_MHz": 56.9, "highest_NQR_line_MHz": 15.9}, "O1": {"Vzz_1e21_V_per_m2": -14.2, "asymmetry": 0.12, "isotope": "17O", "quadrupole_coupling_size_MHz": 8.81, "highest_NQR_line_MHz": 2.64}, "O2": {"Vzz_1e21_V_per_m2": -11.9, "asymmetry": 0.05, "isotope": "17O", "quadrupole_coupling_size_MHz": 7.37, "highest_NQR_line_MHz": 2.21}, "O3": {"Vzz_1e21_V_per_m2": -9.98, "asymmetry": 0.89, "isotope": "17O", "quadrupole_coupling_size_MHz": 6.18, "highest_NQR_line_MHz": 1.66}}}, "ground_state": {"method": "r²SCAN", "program": "dft", "energy_above_hull_meV_per_atom": 80, "magnetic_order": "antiferromagnetic"}, "notes_on_the_results": {"notes": ["By Löwdin's projections, Bi's p orbital along the axis of Vzz holds 0.52 electrons, and the two across it 0.55 each on average. These counts move charge from anions to cations, so they compare only between sites with like neighbours, and to about 0.03 electron. In our tests an imbalance of under 0.2 electron followed the gradient poorly.", "At Ag, Ru, O1, O2 and O3, a coarser mesh of k-points may change the gradient by up to a quarter, or by 0.04 × 10²¹ V/m² where it is small.", "Where the asymmetry is near 1, Vzz's sign and axis say little.", "The remaining notes are on the crystal's structure and ground state.", "The crystal's relaxation began in space group P2/m with 12 atoms in the primitive cell, and ended within 0.03 Å of the higher symmetry of space group Cmmm."]}, "run_times": {"this_property": ["r²SCAN single point with electric field gradients, 2 runs (24 atoms, spin-polarised, 800 eV cutoff): 3.4 min (288 k-points) and 12 min (588 k-points) on 16 vCPUs (AMD EPYC).", "r²SCAN single point (24 atoms, 288 k-points, spin-polarised): 2.5 min on 16 vCPUs (AMD EPYC).", "Together these used 4.8 vCPU-hours."]}}